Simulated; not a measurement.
{"formula": "SrLa5Zn4", "space_group": "P4/mmm", "property": "relaxed structure and formation energy", "method": {"name": "r²SCAN", "program": "dft", "known_error": "On alloys and other crystals with few anions or none in our tests, it missed measured formation enthalpies by 0.05 eV per atom and volumes by 1.5% on average. Its competing phases and elements may have used any of our builds. Put on one zero, their energies agreed within 0.13 meV per atom in nine of ten, but about one magnetic run in fifty ended in another state."}, "notes": ["A learned potential took the relaxation's first steps, and DFT finished it. No distortion of lower symmetry was looked for, except any that an order of spins or orbitals brings, so the crystal may be unstable against one.", "The hull is built from a list of measured and predicted phases of these elements, in the same method. Most of those were relaxed by a learned potential and then loosely by DFT, which in a few left the potential's cell as it was.", "The states at the Fermi level are averaged over about 0.1 eV.", "A label such as La1 counts that element's sites, in the structure's order.", "The formation energy is relative to fcc Sr (ferromagnetic in r²SCAN, unlike the real metal; the moments lower that metal by about 8 meV per Sr atom), double hcp La and hcp Zn.", "Our list of phases has no other structure of this formula, so none was compared.", "r²SCAN can give a metal moments that are too large, or that the real one lacks, and can choose the wrong order."], "values": {"formation_energy_eV_per_atom": -0.24, "energy_above_hull_meV_per_atom": 30, "cohesive_energy_eV_per_atom": 2.97, "band_gap_eV": 0.0, "states_at_fermi_level_per_eV_per_atom": 0.81, "unenhanced_sommerfeld_coefficient_mJ_per_K2_per_mol_of_atoms": 1.91, "density_g_per_cm3": 5.69, "volume_Å3_per_atom": 30.47, "magnetic_order": "ferrimagnetic", "kind_of_order_is_decided_in_this_method": true, "net_moment_μB_per_formula_unit": 0.13, "dimensions_of_bonding": 3, "is_polar": false, "nearest_neighbours_Å": {"La–Zn": 3.18, "Sr–Sr": 3.81}, "neighbours": {"Sr": "4 Sr at 3.81 Å and 8 La at 4.24 Å [cuboctahedron]", "La1": "8 Zn at 3.28 Å and 6 La (2 at 3.70 and 4 at 3.81 Å)", "La2": "4 Zn at 3.18 Å, 5 La (1 at 3.53 and 4 at 3.81 Å) and 4 Sr at 4.24 Å", "La3": "8 Zn at 3.26 Å and 6 La (1 at 3.53, 1 at 3.70 and 4 at 3.81 Å)", "Zn1": "8 La (4 at 3.18 and 4 at 3.26 Å)", "Zn2": "8 La (4 at 3.26 and 4 at 3.28 Å)"}, "shortest_distances_of_other_pairs_Å": {"Zn–Zn": 3.67}, "lowest_mixture_of_other_formulas": [{"formula": "LaZn", "space_group": "Pm-3m", "share_of_atoms": 0.6, "formation_energy_eV_per_atom": -0.329, "structure_is_from": "the Materials Project"}, {"formula": "La2Zn", "space_group": "I4/mmm", "share_of_atoms": 0.3, "formation_energy_eV_per_atom": -0.242, "structure_is_by_analogy": true}, {"formula": "Sr", "share_of_atoms": 0.1}], "energy_above_that_mixture_meV_per_atom": 30}, "structure": {"cell": {"a": 3.807, "c": 21.016}, "sites": [["Sr", "1a", 0, 0, 0], ["La", "1d", 0.5, 0.5, 0.5], ["La", "2h", 0.5, 0.5, 0.156], ["La", "2h", 0.5, 0.5, 0.3238], ["Zn", "2g", 0, 0, 0.2367], ["Zn", "2g", 0, 0, 0.4112]], "relaxed_in": "r²SCAN", "before_relaxation": {"source": "a calculated one from the Alexandria database", "space_group": "P4/mmm", "cell": {"a": 3.818, "c": 20.711}, "sites": [["Sr", "1a", 0, 0, 0], ["La", "1d", 0.5, 0.5, 0.5], ["La", "2h", 0.5, 0.5, 0.1497], ["La", "2h", 0.5, 0.5, 0.3217], ["Zn", "2g", 0, 0, 0.2329], ["Zn", "2g", 0, 0, 0.4105]]}}, "run_times": {"relaxation_and_ground_state": ["The learned potential PET-MAD, first guess at the structure, which DFT may not use (10 atoms): 12 s on 4 vCPUs (AMD EPYC).", "r²SCAN single point, 9 runs (10 atoms): from 15 s (144 k-points, light settings) to 78 s (144 k-points, spin-polarised, light settings) on 4 vCPUs (AMD EPYC), summing to 5.6 min.", "r²SCAN single point, 9 runs (spin-polarised): from 13 s (20 atoms, 72 k-points, light settings) to 92 s (20 atoms, 98 k-points, light settings) on 16 vCPUs (AMD EPYC), summing to 5.7 min.", "r²SCAN relaxation (10 atoms, 128 k-points, spin-polarised, 5 steps): 29 s on 16 vCPUs (AMD EPYC).", "r²SCAN single point with band energies (10 atoms, 324 k-points, bands at 96 k-points, spin-polarised): 83 s on 16 vCPUs (AMD EPYC).", "Together these used 2.4 vCPU-hours."]}}